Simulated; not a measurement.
{"formula": "SrAu3Ge", "space_group": "I4mm", "property": "optical response and colour of a metal", "method": {"name": "r²SCAN", "program": "dft", "known_error": "In our tests on 21 metals, its reflectance near 633 nm missed the measured one by 4 percentage points in the median, but by 19 to 28 in copper, TiN and AuAl₂, and in an earlier test by 38 in VN."}, "notes": ["The spectrum is that of independent particles, without local fields or spin–orbit coupling. The free electrons' damping isn't calculated, but taken as 0.1 eV. The transitions between bands are smeared by 0.1 eV, and their lifetimes, which would smooth peaks and dips, are left out.", "A reflectance is a flat surface's at normal incidence, and the colour is that of its mirror reflection in daylight. They and ε are means over polarisations. The film is free-standing and has that mean ε, and the sunlight is AM1.5G. The sphere is far smaller than the wavelength, and a value for a range is a mean over photon energy.", "r²SCAN puts the filled d bands of Au too high, so any transitions from them begin too low, in a true metal by some tenths of an eV.", "The lowest plasmon is taken as the first energy at which ε₁ rises through zero with an ε₂ under 2, or under 5 if that zero is sharp. The strongest peak of energy loss can lie far higher. Over 8 eV ε₁ often grazes zero, so the plasmon can be many eV wide, and another zero could have counted. Its energy hasn't been tested against measurement."], "caution": "The crystal's structure or ground state is in some doubt; see the notes after the results.", "values": {"unscreened_plasma_energy_of_free_electrons_eV": 4.52, "polarisation_of_plasmon_and_onset": "none, as they are those of the mean ε", "lowest_plasmon_eV": 10.42, "interband_onset_eV": null, "reflectance_percent": {"450 nm": 56, "550 nm": 65, "633 nm": 67, "650 nm": 66}, "permittivity_at_633_nm": {"ε1": -12, "ε2": 26}, "interband_ε2": {"0.5 eV": 31, "0.75 eV": 36, "1 eV": 29, "1.25 eV": 21, "1.5 eV": 20, "2 eV": 23, "3 eV": 8.5, "5 eV": 4.6}, "plasmonic_quality_−ε1/ε2_at_633_nm": 0.46, "colour_CIELAB": {"L*": 85, "a*": -1, "b*": 7, "C*": 7}, "sunlight_absorbed_by_an_opaque_piece_percent": 39, "daylight_through_a_10_nm_film_percent": 25, "width_of_hyperbolic_range_eV": 0.0, "absorption_of_a_small_sphere_in_water_um2_per_um3": {"400 to 700 nm": 22, "700 to 1350 nm": 5.6}, "mean_interband_ε2_from_800_to_2500_nm": 27}, "structure": {"cell": {"a": 4.696, "c": 10.099}, "sites": [["Sr", "2a", 0, 0, 0], ["Au", "2a", 0, 0, 0.3989], ["Au", "4b", 0, 0.5, 0.2427], ["Ge", "2a", 0, 0, 0.6444]], "relaxed_in": "r²SCAN", "starting_structure": "a guess, made by putting other elements into another crystal's structure, and relaxing or resizing it with learned potentials"}, "ground_state": {"method": "r²SCAN", "program": "dft", "energy_above_hull_meV_per_atom": 19, "magnetic_order": "none"}, "notes_on_the_results": {"notes": ["The free electrons' plasma energy is 4.52 eV (4.5 across c and 4.6 along c). The mean ε₁ first rises through zero at 1.41 eV, but with an ε₂ of 21 that is too damped to count as a plasmon. The lowest zero that is sharp, or has little loss, is the plasmon at 10.42 eV.", "Up to 8 eV, the mean ε₂ of the transitions between bands has a local peak of 33 at 1.8 eV. It is already over 1 at 0.3 eV, the lowest energy that is looked at, so no onset is given. A clear window, in which it stays under 1 just above the plasmon, is looked for only where the plasmon lies under 5 eV.", "The absorption of a small sphere of it in water has no strong, clear peak between 0.5 and 5 eV, but rises to 76 μm² per μm³ by 5 eV. The sphere's plasmon needs ε₁ near −3.5 and a small ε₂.", "From 3.60 eV to 6.41 eV, ε₁ is negative for one polarisation and positive for another, and that is the widest of several such stretches. But to count as hyperbolic it has to be larger in size than ε₂ in both, and no such range is 0.05 eV wide. Within that stretch it comes nearest at 4.22 eV, where ε is −2.0 + 5.6i across c and 1.3 + 3.5i along c.", "The remaining notes are on the crystal's structure and ground state.", "The crystal lies 19 meV per atom above another structure of this formula, a measured one (COD 4117645) in space group P4/nmm."]}, "run_times": {"this_property": ["r²SCAN single point with independent-particle optics (5 atoms, 600 k-points, 79 bands, k·p interpolation between the k-points): 54 s on 4 vCPUs (AMD EPYC)."]}}